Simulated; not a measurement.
{"formula": "Y8Ge3SbTe4", "space_group": "R-3m", "property": "relaxed structure and formation energy", "method": {"name": "r²SCAN+rVV10", "program": "dft"}, "notes": ["A learned potential took the relaxation's first steps, and DFT finished it. No distortion of lower symmetry was looked for, except any that an order of spins or orbitals brings, so the crystal may be unstable against one.", "The values with spin–orbit coupling rest on a further run, with no atom moved. All the others leave it out.", "The hull is built from a list of measured and predicted phases of these elements, in the same method. Most of those were relaxed by a learned potential and then loosely by DFT, which in a few left the potential's cell as it was.", "In our tests the cohesive energies of 22 transition metals missed by 0.4 eV per atom on average, and a compound carries its elements' errors in proportion.", "The states at the Fermi level are averaged over about 0.1 eV.", "A label such as Y1 counts that element's sites, in the structure's order.", "The formation energy is relative to hcp Y (ferromagnetic in r²SCAN+rVV10, unlike the real metal; the moments lower that metal by about 40 meV per Y atom), diamond Ge, rhombohedral Sb and trigonal Te.", "Our list of phases has no other structure of this formula, so none was compared."], "values": {"formation_energy_eV_per_atom": -1.469, "energy_above_hull_meV_per_atom": 0, "cohesive_energy_eV_per_atom": 5.2, "band_gap_eV": 0.0, "states_at_fermi_level_per_eV_per_atom": 0.16, "unenhanced_sommerfeld_coefficient_mJ_per_K2_per_mol_of_atoms": 0.38, "density_g_per_cm3": 5.8, "volume_Å3_per_atom": 27.94, "magnetic_order": "none", "formation_energy_with_spin_orbit_eV_per_atom": -1.466, "band_gap_with_spin_orbit_eV": 0.0, "states_at_fermi_level_with_spin_orbit_per_eV_per_atom": 0.17, "dimensions_of_bonding": 3, "is_polar": false, "nearest_neighbours_Å": {"Y–Ge": 2.89, "Y–Sb": 3.0, "Y–Te": 3.08}, "neighbours": {"Y1": "3 Ge at 2.91 Å and 3 Te at 3.16 Å", "Y2": "2 Ge at 2.89 Å, 1 Sb at 3.00 Å and 3 Te (1 at 3.08 and 2 at 3.18 Å)", "Ge": "6 Y (4 at 2.89 and 2 at 2.91 Å) [octahedron, angles 85 to 95°]", "Sb": "6 Y at 3.00 Å [octahedron, angles 85 to 95°]", "Te1": "6 Y at 3.08 Å [TeY₆ octahedron, angles 84 to 96°]", "Te2": "6 Y (2 at 3.16 and 4 at 3.18 Å) [TeY₆ octahedron, angles 85 to 95°]"}, "shortest_distances_of_other_pairs_Å": {"Y–Y": 3.94}, "lowest_mixture_of_other_formulas": [{"formula": "Y6Ge2SbTe3", "space_group": "C2/m", "share_of_atoms": 0.75, "formation_energy_eV_per_atom": -1.482, "structure_is_from": "Alexandria"}, {"formula": "Y2GeTe", "space_group": "R-3m", "share_of_atoms": 0.25, "formation_energy_eV_per_atom": -1.43, "structure_is_from": "Alexandria"}], "energy_above_that_mixture_meV_per_atom": -1}, "structure": {"cell": {"a": 8.54, "c": 21.232}, "sites": [["Y", "6c", 0, 0, 0.2399], ["Y", "18h", 0.1608, 0.8392, 0.0921], ["Ge", "9d", 0.5, 0, 0.5], ["Sb", "3b", 0, 0, 0.5], ["Te", "3a", 0, 0, 0], ["Te", "9e", 0.5, 0, 0]], "relaxed_in": "r²SCAN+rVV10", "before_relaxation": {"source": "a calculated one from the Alexandria database", "space_group": "R-3m", "cell": {"a": 8.577, "c": 21.356}, "sites": [["Y", "6c", 0, 0, 0.24], ["Y", "18h", 0.1608, 0.8392, 0.0919], ["Ge", "9d", 0.5, 0, 0.5], ["Sb", "3b", 0, 0, 0.5], ["Te", "3a", 0, 0, 0], ["Te", "9e", 0.5, 0, 0]]}}, "notes_on_the_results": {"notes": ["Through its 3 Te, each Y shares edges with 3 Y, and corners with 9 Y (Y–Te–Y 84 to 180°). That count leaves out Ge and Sb.", "The relaxed crystal is itself among the listed phases, one from Alexandria.", "No lower state came from starting with parallel spins."], "on_the_method": {"known_error": "On compounds with a large volume per atom in our tests, it missed measured formation enthalpies by 0.06 eV per atom and volumes by 1.7% on average. Its competing phases and elements may have used any of our builds. Put on one zero, their energies agreed within 0.13 meV per atom in nine of ten, but about one magnetic run in fifty ended in another state."}}, "run_times": {"relaxation_and_ground_state": ["The learned potential PET-MAD, first guess at the structure, which DFT may not use (16 atoms): 17 s on 4 vCPUs (AMD EPYC).", "r²SCAN+rVV10 single point, 2 runs (16 atoms): 15 s (4×4×4 k-mesh, light settings) and 22 s (3×3×3 k-mesh, spin-polarised) on 4 vCPUs (AMD EPYC).", "r²SCAN+rVV10 single point, 3 runs (16 atoms): from 8 s (4×4×4 k-mesh, spin-polarised, light settings) to 13 s (8×8×8 k-mesh) on 16 vCPUs (AMD EPYC), summing to 30 s.", "r²SCAN+rVV10 relaxation (16 atoms, 108 k-points, 5 steps): 8 s on 16 vCPUs (AMD EPYC).", "r²SCAN+rVV10 single point with band energies (16 atoms, 5×5×5 k-mesh, bands at 65 k-points): 18 s on 16 vCPUs (AMD EPYC).", "r²SCAN+rVV10 single point with density of states (16 atoms, 50 k-points, 400-point k-mesh for the density of states): 10 s on 16 vCPUs (AMD EPYC).", "r²SCAN+rVV10+SOC single point with density of states (16 atoms, 50 k-points, 400-point k-mesh for the density of states): 39 s on 16 vCPUs (AMD EPYC).", "Together these used 32 vCPU-minutes."]}}